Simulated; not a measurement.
{"formula": "LaYCuZn", "space_group": "P4mm", "property": "electric field gradients and quadrupole couplings", "method": {"name": "r²SCAN", "program": "dft", "known_error": "In our tests on 74 crystals, none a known magnet or with a U, 83 quadrupole couplings lay typically 10% from the measured ones, but small ones can be far off, and in four salts with nearly degenerate d orbitals Fe's Mössbauer splittings were mostly 1.6 to 3 times too large."}, "notes": ["The gradients are for atoms at rest. Vzz is the tensor's principal value of largest size. A coupling is the size of eQVzz/h, for the isotope's tabulated quadrupole moment Q (Stone, IAEA, INDC(NDS)-0833, 2021).", "The gradients are those of the magnetic state, whose order, uneven filling of the orbitals or slight distortion can give a site a gradient or an asymmetry that the structure's symmetry forbids. Where it makes a site's atoms differ, the largest is given. An NQR line leaves out the hyperfine field of that order, which would split it."], "caution": "Some of these results are doubtful; see the notes after them.", "structure": {"cell": {"a": 3.58, "c": 7.312}, "sites": [["La", "1a", 0, 0, 0], ["Y", "1a", 0, 0, 0.4842], ["Cu", "1b", 0.5, 0.5, 0.2765], ["Zn", "1b", 0.5, 0.5, 0.7177]], "relaxed_in": "r²SCAN", "starting_structure": "a calculated one from the Alexandria database"}, "values": {"sites": {"La": {"Vzz_1e21_V_per_m2": -6.6, "asymmetry": 0.0, "isotope": "139La", "quadrupole_coupling_size_MHz": 32.9, "highest_NQR_line_MHz": 7.05}, "Y": {"Vzz_1e21_V_per_m2": 3.15, "asymmetry": 0.0}, "Cu": {"Vzz_1e21_V_per_m2": -0.56, "asymmetry": 0.0, "Vzz_axis": "along c (towards a neighbouring Zn)", "isotope": "63Cu", "quadrupole_coupling_size_MHz": 2.96, "highest_NQR_line_MHz": 1.48}, "Zn": {"Vzz_1e21_V_per_m2": -0.98, "asymmetry": 0.0, "isotope": "67Zn", "quadrupole_coupling_size_MHz": 2.89, "highest_NQR_line_MHz": 0.868}}}, "ground_state": {"method": "r²SCAN", "program": "dft", "energy_above_hull_meV_per_atom": 33, "magnetic_order": "ferromagnetic", "kind_of_order_is_decided_in_this_method": false}, "notes_on_the_results": {"notes": ["By Löwdin's projections, Cu's d orbitals hold 9.70 electrons, and dxy + dx²−y² − (dxz + dyz)/2 − dz² is 0.00, with z along the axis of Vzz. These counts move charge from anions to cations, so they compare only between sites with like neighbours, and to about 0.03 electron. A positive imbalance makes Vzz more positive, but uneven p orbitals, which aren't counted, often outweigh it.", "At La, Y and Zn, a coarser mesh of k-points may change the gradient by up to a quarter, or by 0.04 × 10²¹ V/m² where it is small.", "The remaining notes are on the crystal's structure and ground state.", "The magnetic order is undecided, since the lowest states are too close to rank with confidence. DFT often gives a metal weak moments that the real one lacks, so this one's may not be real."]}, "run_times": {"this_property": ["r²SCAN single point with electric field gradients, 2 runs (4 atoms, spin-polarised): 61 s (4,096 k-points) and 2.3 min (10,580 k-points) on 16 vCPUs (AMD EPYC).", "r²SCAN single point (4 atoms, 2,250 k-points, spin-polarised): 2.5 min on 4 vCPUs (AMD EPYC).", "Together these used 64 vCPU-minutes."]}}